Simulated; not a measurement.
{"material": "Cd(0001) on SrMoO₄(112) (scheelite structure)", "family": "metal films on oxides and halides", "design": {"metal": "Cd(0001)", "substrate": "SrMoO4(112)"}, "interface": "Cd(0001) on SrMoO₄(112) (scheelite structure)", "metal_structure": "hcp", "model": "A clean film on a clean face, at 0 K. It is strained to a common cell with at least six of its atoms to a layer, and never to a smaller one or a multiple of that, even where the two lattices match, so it usually meets the face at many different sites. The work of adhesion is the work to part them, or twice the metal's surface energy if that is less. The contact angle follows from it by the Young–Dupré equation.", "method": "r²SCAN+rVV10 with PAW at 450 eV, in the DFT code. The learned potential PET-MAD searched for the face's reconstruction and the film's placing, and DFT relaxed the lowest that it found, with the ceramic's lower half held and the film's outer layers rigid. There is no dipole correction. Each material's crystal and surface energy, and an insulator's band edges, were calculated once beforehand, and aren't among this design's timed runs.", "check_against_measurements": {"summary": "The work of adhesion was compared with published wetting, mostly read at second hand (Harding 1970, Ogino 1973, Li 1992, Gladkikh 2015, and others). Nearly all is of liquid drops, whose works were divided by 0.78, the median ratio of the liquids' measured tensions to the calculated surface energies. On 46 pairs, changes were 0.73 J/m² off, against 0.84 for predicting none, but changes of substrate alone were no better than predicting none, and Fe, Co and Ni on silica came out about 1 J/m² too low. So the least change is supported only for a change of metal. A single contact angle, fitted to all pairs, does better, at 0.60. Pairs that reacted in the laboratory were left out, though some are allowed here, such as Ti on MgO. The angle was not scored, and the height and the barrier are unchecked. Three pairs that were found later, on Y₂O₃ and BaTiO₃, were missed by 0.4 to 0.6 J/m², and leave those figures nearly as they are. Only 16 of the listed crystals were compared, so the rest are unchecked, as are films of Sb, Bi and compounds.", "properties": {"work of adhesion": {"bar": "missed, with an error in a change of 0.73 J/m² where at most 0.45 was allowed, and 73% of signs right where 80% were needed", "least_change_taken_as_resolved": "0.8 J/m²"}}, "failed": {"a work of adhesion's change between two substrates": "an error in a change of 0.68 J/m², against a bar of 0.45 and 0.60 for predicting no change"}}, "warnings": ["A barrier below about 1 eV may be no barrier at all, since r²SCAN's Fermi level stops near its own conduction edge, which lies up to 0.8 eV below HSE06's.", "There is no Hubbard U, and no spin unless the metal is a magnet, so electrons that pass to the oxide's cations are poorly described."], "work_of_adhesion_J_per_m2": 0.43, "work_to_part_J_per_m2": 0.43, "work_to_part_before_sides_relax_J_per_m2": 0.47, "work_to_part_by_PET_MAD_J_per_m2": 0.24, "given_back_as_sides_relax_J_per_m2": {"film": 0.01, "ceramic": 0.03}, "contact_angle_degrees": 94, "metal_surface_energy_J_per_m2": 0.46, "ceramic_surface_energy_mean_of_both_faces_J_per_m2": 0.75, "first_layer_above_highest_ceramic_atom_angstrom": 2.13, "first_layer_to_nearest_ceramic_atom": {"Cd–O": {"least_angstrom": 2.36, "mean_angstrom": 3.27, "film_atoms": 14, "film_atoms_near_the_least": 3, "near_means_within_angstrom": 0.35}, "Cd–Sr": {"least_angstrom": 3.85, "mean_angstrom": 4.33, "film_atoms": 14, "film_atoms_near_the_least": 7, "near_means_within_angstrom": 0.35}, "Cd–Mo": {"least_angstrom": 3.78, "mean_angstrom": 4.38, "film_atoms": 14, "film_atoms_near_the_least": 6, "near_means_within_angstrom": 0.35}}, "in_the_top_angstrom_of_a_cell_of_the_bare_face": "2 O", "area_angstrom2": 107.5, "film_principal_strains": [0.038, -0.0305], "angle_as_laid_between_film_shortest_in_plane_bond_and_face_shortest_repeat_degrees": 10.2, "k_mesh": [4, 2, 1], "electron_barrier_with_HSE06_edges_eV": 0.86, "ceramic_HSE06_gap_on_its_mesh_eV": 5.23, "barrier_range_over_the_middle_atoms_eV": 0.52, "barrier_definition": "The bulk's HSE06 conduction edge, lined up on the electrostatic potential at the slab's middle atoms, less the slab's r²SCAN+rVV10 Fermi level. The range is the span of those atoms' line-ups. That span is between single sites of a thin, relaxed slab, and isn't the mean's error. In 173 test designs the innermost atoms alone moved the mean by at most about 0.25 eV.", "bulk_HSE06_and_r2SCAN_edges_seconds_on_16_CPUs": 236, "crystals": ["SrMoO₄ is indexed in I41/a, with a = 5.385 Å, c = 11.894 Å, as DFT relaxed it. It started from the Crystallography Open Database's entry 4001303, which PET-MAD relaxed first."], "structure_relaxed_by_PET_MAD": {"cell_angstrom": [[-7.615, 0.0, 0.0], [0.0, -14.123, 0.0], [0.0, 0.0, 31.553]], "elements": ["O", "O", "O", "O", "O", "O", "O", "O", "Sr", "Sr", "Mo", "Mo", "Sr", "Sr", "Mo", "Mo", "O", "O", "O", "O", "O", "O", "O", "O", "O", "O", "O", "O", "O", "O", "O", "O", "Mo", "Mo", "Sr", "Sr", "Sr", "Sr", "Mo", "Mo", "O", "O", "O", "O", "O", "O", "O", "O", "O", "O", "O", "O", "O", "O", "O", "O", "Sr", "Sr", "Mo", "Mo", "Sr", "Sr", "Mo", "Mo", "O", "O", "O", "O", "O", "O", "O", "O", "Cd", "Cd", "Cd", "Cd", "Cd", "Cd", "Cd", "Cd", "Cd", "Cd", "Cd", "Cd", "Cd", "Cd", "Cd", "Cd", "Cd", "Cd", "Cd", "Cd", "Cd", "Cd", "Cd", "Cd", "Cd", "Cd", "Cd", "Cd", "Cd", "Cd", "Cd", "Cd", "Cd", "Cd", "Cd", "Cd", "Cd", "Cd", "Cd", "Cd", "Cd", "Cd", "Cd", "Cd", "Cd", "Cd", "Cd", "Cd", "Cd", "Cd", "Cd", "Cd", "Cd", "Cd", "Cd", "Cd"], "positions_angstrom": [[-1.672, -0.771, 5.5], [-1.672, -7.832, 5.5], [-1.371, -4.62, 6.338], [-1.371, -11.681, 6.338], [-7.15, -2.454, 6.568], [-7.15, -9.515, 6.568], [-6.095, -5.081, 6.823], [-6.095, -12.143, 6.823], [-3.707, -4.194, 7.239], [-3.707, -11.255, 7.239], [-1.956, -0.568, 7.163], [-1.956, -7.629, 7.163], [-5.834, -0.481, 7.258], [-5.834, -7.542, 7.258], [-7.544, -4.057, 7.159], [-7.544, -11.119, 7.159], [-3.451, -6.621, 7.301], [-3.451, -13.682, 7.301], [-2.409, -2.161, 7.852], [-2.409, -9.222, 7.852], [-0.489, -6.972, 7.988], [-0.489, -14.033, 7.988], [-5.3, -2.66, 8.649], [-5.3, -9.722, 8.649], [-0.297, -4.037, 8.914], [-0.297, -11.099, 8.914], [-5.249, -6.779, 9.538], [-5.249, -13.84, 9.538], [-3.442, -4.562, 9.692], [-3.442, -11.624, 9.692], [-2.374, -0.118, 10.152], [-2.374, -7.18, 10.152], [-5.711, -2.628, 10.372], [-5.711, -9.69, 10.372], [0.0, -6.159, 10.372], [0.0, -13.22, 10.372], [-1.904, -2.629, 10.372], [-1.904, -9.69, 10.372], [-3.808, -6.159, 10.372], [-3.808, -13.22, 10.372], [-7.127, -1.598, 10.657], [-7.123, -8.656, 10.652], [-6.078, -4.214, 11.102], [-6.083, -11.272, 11.105], [-4.271, -2.021, 11.226], [-4.273, -9.085, 11.231], [-1.569, -4.729, 11.925], [-1.6, -11.827, 11.907], [-4.206, -6.128, 12.112], [-4.195, -13.191, 12.118], [-1.4, -1.82, 12.793], [-1.402, -8.869, 12.764], [-7.139, -6.622, 12.983], [-7.11, -13.691, 12.953], [-6.067, -2.173, 13.509], [-6.083, -9.203, 13.561], [-3.696, -1.201, 13.493], [-3.703, -8.278, 13.485], [-1.976, -4.712, 13.652], [-1.97, -11.776, 13.645], [-5.767, -4.607, 13.541], [-5.78, -11.646, 13.535], [-7.55, -1.17, 13.591], [-7.586, -8.223, 13.618], [-3.41, -3.673, 13.952], [-3.409, -10.74, 13.947], [-2.411, -6.302, 14.251], [-2.367, -13.367, 14.337], [-0.534, -4.172, 14.557], [-0.528, -11.188, 14.458], [-0.386, -8.053, 15.295], [-0.275, -0.992, 15.281], [-8.755, -7.397, 17.463], [-6.018, -6.365, 17.659], [-10.885, -5.372, 17.553], [-9.316, -10.464, 17.692], [-6.575, -9.469, 17.631], [-11.485, -8.417, 17.633], [-9.844, -13.469, 16.995], [-7.152, -12.473, 17.632], [-12.023, -11.474, 17.529], [-10.372, -16.506, 17.666], [-7.648, -15.497, 17.602], [-4.89, -14.471, 17.703], [-8.172, -18.495, 17.019], [-5.502, -17.513, 17.685], [-9.878, -8.715, 20.476], [-7.167, -7.702, 20.35], [-12.046, -6.704, 20.448], [-10.431, -11.772, 20.424], [-7.711, -10.744, 20.481], [-4.982, -9.736, 20.475], [-10.962, -14.768, 20.477], [-8.262, -13.771, 20.389], [-5.534, -12.756, 20.443], [-11.504, -17.811, 20.454], [-8.786, -16.802, 20.391], [-6.074, -15.788, 20.472], [-9.326, -5.685, 20.441], [-6.623, -18.806, 20.454], [-8.761, -7.437, 23.268], [-6.042, -6.428, 23.268], [-10.937, -5.42, 23.268], [-9.305, -10.463, 23.268], [-6.585, -9.455, 23.268], [-11.481, -8.446, 23.268], [-9.849, -13.49, 23.268], [-7.129, -12.481, 23.268], [-12.025, -11.472, 23.268], [-10.393, -16.516, 23.268], [-7.673, -15.507, 23.268], [-4.954, -14.498, 23.268], [-8.217, -18.533, 23.268], [-5.498, -17.525, 23.268], [-9.849, -8.782, 26.053], [-7.129, -7.773, 26.053], [-12.025, -6.765, 26.053], [-10.393, -11.808, 26.053], [-7.673, -10.8, 26.053], [-4.954, -9.791, 26.053], [-10.937, -14.835, 26.053], [-8.217, -13.826, 26.053], [-5.498, -12.817, 26.053], [-11.481, -17.861, 26.053], [-8.761, -16.852, 26.053], [-6.041, -15.843, 26.053], [-9.305, -5.756, 26.053], [-6.585, -18.87, 26.053]]}, "structure_relaxed_by_DFT": {"cell_angstrom": [[-7.615, 0.0, 0.0], [0.0, -14.123, 0.0], [0.0, 0.0, 31.553]], "elements": ["O", "O", "O", "O", "O", "O", "O", "O", "Sr", "Sr", "Mo", "Mo", "Sr", "Sr", "Mo", "Mo", "O", "O", "O", "O", "O", "O", "O", "O", "O", "O", "O", "O", "O", "O", "O", "O", "Mo", "Mo", "Sr", "Sr", "Sr", "Sr", "Mo", "Mo", "O", "O", "O", "O", "O", "O", "O", "O", "O", "O", "O", "O", "O", "O", "O", "O", "Sr", "Sr", "Mo", "Mo", "Sr", "Sr", "Mo", "Mo", "O", "O", "O", "O", "O", "O", "O", "O", "Cd", "Cd", "Cd", "Cd", "Cd", "Cd", "Cd", "Cd", "Cd", "Cd", "Cd", "Cd", "Cd", "Cd", "Cd", "Cd", "Cd", "Cd", "Cd", "Cd", "Cd", "Cd", "Cd", "Cd", "Cd", "Cd", "Cd", "Cd", "Cd", "Cd", "Cd", "Cd", "Cd", "Cd", "Cd", "Cd", "Cd", "Cd", "Cd", "Cd", "Cd", "Cd", "Cd", "Cd", "Cd", "Cd", "Cd", "Cd", "Cd", "Cd", "Cd", "Cd", "Cd", "Cd", "Cd", "Cd"], "positions_angstrom": [[-1.672, -0.771, 5.5], [-1.672, -7.832, 5.5], [-1.371, -4.62, 6.338], [-1.371, -11.681, 6.338], [-7.15, -2.454, 6.568], [-7.15, -9.515, 6.568], [-6.095, -5.081, 6.823], [-6.095, -12.143, 6.823], [-3.707, -4.194, 7.239], [-3.707, -11.255, 7.239], [-1.956, -0.568, 7.163], [-1.956, -7.629, 7.163], [-5.834, -0.481, 7.258], [-5.834, -7.542, 7.258], [-7.544, -4.057, 7.159], [-7.544, -11.119, 7.159], [-3.451, -6.621, 7.301], [-3.451, -13.682, 7.301], [-2.409, -2.161, 7.852], [-2.409, -9.222, 7.852], [-0.489, -6.972, 7.988], [-0.489, -14.033, 7.988], [-5.3, -2.66, 8.649], [-5.3, -9.722, 8.649], [-0.297, -4.037, 8.914], [-0.297, -11.099, 8.914], [-5.249, -6.779, 9.538], [-5.249, -13.84, 9.538], [-3.442, -4.562, 9.692], [-3.442, -11.624, 9.692], [-2.374, -0.118, 10.152], [-2.374, -7.18, 10.152], [-5.711, -2.628, 10.372], [-5.711, -9.69, 10.372], [0.0, -6.159, 10.372], [0.0, -13.22, 10.372], [-1.904, -2.629, 10.372], [-1.904, -9.69, 10.372], [-3.808, -6.159, 10.372], [-3.808, -13.22, 10.372], [-7.137, -1.6, 10.624], [-7.138, -8.661, 10.617], [-6.066, -4.22, 11.076], [-6.066, -11.282, 11.074], [-4.277, -2.005, 11.212], [-4.276, -9.064, 11.209], [-1.576, -4.744, 11.817], [-1.594, -11.82, 11.814], [-4.201, -6.124, 12.102], [-4.199, -13.189, 12.104], [-1.442, -1.823, 12.711], [-1.446, -8.87, 12.707], [-7.118, -6.637, 12.874], [-7.114, -13.697, 12.861], [-6.092, -2.196, 13.414], [-6.099, -9.255, 13.395], [-3.71, -1.24, 13.553], [-3.721, -8.305, 13.55], [-1.973, -4.733, 13.556], [-1.979, -11.788, 13.557], [-5.785, -4.629, 13.575], [-5.796, -11.688, 13.573], [-7.571, -1.182, 13.49], [-7.578, -8.246, 13.498], [-3.418, -3.716, 13.87], [-3.429, -10.772, 13.868], [-2.334, -6.338, 14.152], [-2.334, -13.39, 14.199], [-0.545, -4.154, 14.43], [-0.556, -11.181, 14.391], [-0.276, -8.073, 15.183], [-0.289, -0.99, 15.164], [-8.757, -7.364, 17.321], [-5.992, -6.383, 17.355], [-10.886, -5.372, 17.291], [-9.261, -10.448, 17.314], [-6.54, -9.457, 17.37], [-11.448, -8.429, 17.391], [-9.803, -13.462, 17.166], [-7.094, -12.469, 17.33], [-11.972, -11.452, 17.28], [-10.368, -16.503, 17.403], [-7.641, -15.536, 17.47], [-4.904, -14.476, 17.311], [-8.171, -18.502, 17.041], [-5.468, -17.504, 17.365], [-9.841, -8.692, 20.102], [-7.126, -7.675, 19.996], [-12.012, -6.672, 20.088], [-10.388, -11.72, 20.071], [-7.669, -10.718, 20.082], [-4.943, -9.709, 20.108], [-10.927, -14.736, 20.078], [-8.211, -13.73, 20.059], [-5.487, -12.725, 20.075], [-11.486, -17.782, 20.069], [-8.761, -16.784, 20.105], [-6.025, -15.753, 20.113], [-9.297, -5.656, 20.111], [-6.592, -18.784, 20.077], [-8.746, -7.394, 22.794], [-6.027, -6.385, 22.794], [-10.922, -5.376, 22.794], [-9.29, -10.42, 22.794], [-6.57, -9.411, 22.794], [-11.466, -8.403, 22.794], [-9.834, -13.446, 22.794], [-7.114, -12.438, 22.794], [-12.01, -11.429, 22.794], [-10.378, -16.473, 22.794], [-7.658, -15.464, 22.794], [-4.939, -14.455, 22.794], [-8.202, -18.49, 22.794], [-5.483, -17.481, 22.794], [-9.834, -8.739, 25.58], [-7.114, -7.73, 25.58], [-12.01, -6.721, 25.58], [-10.378, -11.765, 25.58], [-7.658, -10.756, 25.58], [-4.939, -9.748, 25.58], [-10.922, -14.791, 25.58], [-8.202, -13.783, 25.58], [-5.483, -12.774, 25.58], [-11.466, -17.818, 25.58], [-8.746, -16.809, 25.58], [-6.026, -15.8, 25.58], [-9.29, -5.713, 25.58], [-6.57, -18.826, 25.58]]}, "run_times": ["search of a film's placings with PET-MAD (128 atoms): 137 s on 16 vCPUs (AMD EPYC).", "r²SCAN+rVV10 relaxation of a slab, 5 runs (56 to 128 atoms): 88 to 1,081 s each on 16 vCPUs (AMD EPYC, Intel Xeon).", "r²SCAN+rVV10 levels of a slab (128 atoms): 200 s on 16 vCPUs (AMD EPYC)."]}